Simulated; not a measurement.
{"formula": "Rb2CuTaSe4", "space_group": "Fddd", "property": "point defect", "of": {"defect": "W on Ta's site"}, "method": {"name": "r²SCAN+rVV10 supercell at one k-point, searched from several starting structures in PBEsol, corrected for its size, and set against HSE06's band edges", "program": "VASP 6.6.1, with our DFT code for the band edges and the permittivity, and pydefect 0.10.1 for the correction"}, "notes": ["Charges from +1 to −1 were calculated, in a supercell of 48 atoms whose images lie 11.0 Å apart. There, at one mean-value k-point, away from Γ, VASP relaxed nine defect structures with PBEsol, and then, with r²SCAN+rVV10, the best at each charge that the defect held. A relaxation stops, often at its first step in the second functional, once it is predicted to gain under 4 meV more in the first or 8 meV in the second, and that gain is counted. One that runs out of steps may have up to 50 meV left. The size correction (after Kumagai and Oba) uses a static permittivity of 6.3 to 7.5 by axis.", "Where W has a partly filled d or f shell, its levels are less sure, since r²SCAN misplaces such a shell.", "Each charge's spin was chosen at a k-point that splits degenerate levels, and in PBEsol unless another came close there, so a higher one may be the true one. Only the nearest neighbours are listed, so longer bonds may be left out. HSE06 often makes so wide a gap too narrow, by a few tenths of an eV or, in the widest, by over 2 eV, so levels may lie further from one edge or both than is given, and one just inside the true gap may be missed. The edges' error also passes into the formation energies of charged states, and of those with a shallow or localised carrier.", "Spin–orbit coupling is left out, though it is strong in the 5d shell of W, so any level or spin that involves that shell is less sure.", "The remaining notes are on the crystal's structure and ground state.", "r²SCAN+rVV10 puts Cu's and Ag's filled d levels too high, so such a compound's gap is typically 0.6 to 1.1 eV too narrow, and can close."], "values": {"host_band_gap_eV": 2.91, "stable_charges": [1, 0, -1], "transition_levels": [{"charges": "+1/0", "above_valence_band_eV": 1.51, "below_conduction_band_eV": 1.4}, {"charges": "0/-1", "above_valence_band_eV": 2.52, "below_conduction_band_eV": 0.38}], "formation_energy_with_fermi_level_at_valence_band_top_eV": {"+1": -0.9, "0": 0.61, "-1": 3.14}, "formation_energy_with_fermi_level_in_mid_gap_eV": 0.56, "growth_for_these_energies": {"favours_the_defect": "most", "chemical_potentials_from_elements_at_0_K_eV": {"W": -0.47, "Ta": -2.42}, "in_equilibrium_with": ["solid Rb₃TaSe₄ (structure by analogy)", "solid WSe₂ from the Materials Project", "solid RbCu₂Se₂ (structure by analogy)"]}, "unpaired_electrons": {"+1": 0, "0": 1, "-1": 2}, "capture_of_a_carrier": {"charge_before": 0, "captures": "hole", "zero_phonon_line_eV": 1.51, "relaxation_energy_eV": 0.23, "mean_phonon_energy_meV": 25, "huang_rhys_factor": 9.5, "classical_barrier_to_nonradiative_capture_eV": 1.74, "emission_peak_if_radiative_eV": 1.28, "emission_width_at_300_K_eV": 0.27}}, "structure": {"origin_choice": 2, "cell": {"a": 5.737, "b": 13.816, "c": 24.436}, "sites": [["Rb", "16g", 0.125, 0.125, 0.4457], ["Cu", "8a", 0.125, 0.125, 0.125], ["Ta", "8b", 0.125, 0.125, 0.625], ["Se", "32h", 0.1198, 0.2747, 0.9314]], "relaxed_in": "r²SCAN+rVV10", "starting_structure": "a measured one from the Crystallography Open Database"}, "ground_state": {"method": "r²SCAN+rVV10", "program": "our DFT code", "energy_above_hull_meV_per_atom": 0, "magnetic_order": "none"}, "notes_on_the_results": {"notes": ["Aligned by the mean electrostatic potential, HSE06's valence-band top lies 0.42 eV below r²SCAN+rVV10's, and its conduction-band bottom 0.24 eV above r²SCAN+rVV10's, whose gap is 2.24 eV with the supercell's settings. These values leave out spin–orbit coupling, which narrows the ground state's gap by 0.04 eV. Unless it is said below, a deep level stays put while those edges move, so its depth changes by that edge's shift.", "At a charge of +1, it has 4 Se at 2.34 Å and 2 Cu at 2.82 Å, where Ta had 4 Se at 2.41 Å and 2 Cu at 2.87 Å. At a charge of 0, with one unpaired electron and 85% of the atoms' spin on one W, it has 4 Se at 2.38 Å and 2 Cu at 2.83 Å, where Ta had 4 Se at 2.41 Å and 2 Cu at 2.87 Å. At a charge of −1, with two unpaired electrons and 82% of the atoms' spin on one W, it has 4 Se at 2.43 Å and 2 Cu at 2.88 Å, where Ta had 4 Se at 2.41 Å and 2 Cu at 2.87 Å.", "At a charge of 0 the defect can capture a hole from the valence-band top, which frees 1.51 eV. The atoms then move, by 2.6 amu^½ Å in mass-weighted distance, and give 0.23 eV to phonons, so the emission peaks at 1.28 eV. Of that relaxation, 0.12 eV is the correction for the cell's size, mostly for the ions' polarisation beyond it. The motion and its forces are only those within the cell. By the forces that set off that motion, the phonons' mean energy is 25 meV, and so the Huang–Rhys factor is 9.5. That makes the band 0.18 eV wide at half its height in the cold, and 0.27 eV at 300 K. The two states' parabolas cross 1.7 eV up, which is the classical barrier to capture without light. Any error in HSE06's gap passes into these energies. Stiff modes rule the phonons' mean energy, so the Huang–Rhys factor is a lower bound. This isn't the light of a transition within W's own d or f shells, which wasn't calculated. In our tests in GaN, this method's emission peaks were 0.15 to 0.9 eV too low.", "With the Fermi level less than 0.90 eV above the valence-band top its energy is below zero, so it would form until it had pushed the Fermi level back."], "on_the_method": {"known_error": "Twenty donors' levels were 0.15 eV from measured ones on average, but the seven deeper than 0.1 eV were 0.4 off and the worst 1.4; formation energies were 0.5 eV off for Schottky and Frenkel pairs, nearly all in halides, and a like calculation of neutral oxygen vacancies was 0.8 eV off."}}, "run_times": {"this_property": ["Our DFT code, r²SCAN single point, 2 runs (16 atoms): 17 s (20 k-points) and 29 s (80 k-points) on 4 vCPUs (AMD EPYC).", "Our DFT code, r²SCAN single point with band energies, 2 runs (16 atoms, 20 k-points): 12 s (bands at 27 k-points) and 17 s (bands at 64 k-points) on 16 vCPUs (AMD EPYC).", "Our DFT code, HSE06 single point with band energies (16 atoms, 24 k-points, bands at 4 k-points): 3.4 min on 16 vCPUs (Intel Xeon).", "Our DFT code, r²SCAN single point with band energies (16 atoms, 75 k-points, bands at 4 k-points): 32 s on 4 vCPUs (Intel Xeon).", "Our DFT code, r²SCAN DFPT Γ-point phonons, permittivity and Born charges with their ground state (16 atoms, 40 k-points, further k-points of its own for the field's response): 76 s on 16 vCPUs (Intel Xeon).", "pydefect, finite-size charge corrections, 11 runs: 2 to 3 s each on 4 vCPUs (AMD EPYC), summing to 29 s.", "Its runs, timed or not, include those on the perfect crystal, and any on an element, but not those behind its hull of competing phases."]}}